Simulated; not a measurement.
{"formula": "Lu4MnS7", "space_group": "Cm", "property": "magnetic ground state among collinear orders", "method": {"name": "r²SCAN", "program": "dft", "known_error": "On insulators without a U in our tests, it told rightly whether a magnet has a net moment or is an antiferromagnet in 124 of 135, missed measured ordered moments by 0.4 μB on average, and gave an order to 9 of 22 that really have none. Its competing phases and elements may have used any of our builds. Put on one zero, their energies agreed within 0.13 meV per atom in nine of ten, but about one magnetic run in fifty ended in another state."}, "notes": ["The moments are spins alone, and a site's is that within a sphere whose radius is about 0.4 of its atom's shortest bond."], "caution": "Some of these results are doubtful; see the notes after them.", "structure": {"cell": {"a": 12.327, "b": 3.714, "c": 11.298, "beta": 104.73}, "sites": [["Lu", "2a", 0, 0, 0], ["Lu", "2a", 0.1133, 0, 0.4351], ["Lu", "2a", 0.3057, 0, 0.2022], ["Lu", "2a", 0.6942, 0, 0.8029], ["Mn", "2a", 0.8856, 0, 0.5839], ["S", "2a", 0.0367, 0, 0.7832], ["S", "2a", 0.2638, 0, 0.6509], ["S", "2a", 0.3402, 0, 0.9537], ["S", "2a", 0.4953, 0, 0.5052], ["S", "2a", 0.6593, 0, 0.0562], ["S", "2a", 0.742, 0, 0.3627], ["S", "2a", 0.9619, 0, 0.2192]], "relaxed_in": "r²SCAN", "starting_structure": "a calculated one from the Materials Project"}, "values": {"magnetic_order": "antiferromagnetic", "kind_of_order_is_decided_in_this_method": true, "net_moment_μB_per_formula_unit": 0.0, "site_moments_μB": {"Mn": [4.34, -4.34]}, "list_of_orders": [{"order": "the ground state's order (spins opposed in all of the Mn–Mn pairs at 3.71 Å, half at 6.44 Å and none at 11.30 Å)", "energy_meV_per_magnetic_atom": -10.3}, {"order": "spins opposed in all of the Mn–Mn pairs at 3.71 Å, half at 6.44 Å and all at 11.30 Å", "energy_meV_per_magnetic_atom": -10.2}, {"order": "spins opposed in half of the Mn–Mn pairs at 3.71 Å, 3/4 at 6.44 Å and none at 11.30 Å", "energy_meV_per_magnetic_atom": -6.2}, {"order": "spins opposed in none of the Mn–Mn pairs at 3.71 Å, all at 6.44 Å and all at 11.30 Å", "energy_meV_per_magnetic_atom": -2.6}, {"order": "parallel spins", "energy_meV_per_magnetic_atom": 0}]}, "ground_state": {"method": "r²SCAN", "program": "dft", "energy_above_hull_meV_per_atom": 48}, "notes_on_the_results": {"notes": ["By their coarse meshes of k-points, the list's energies can be several meV off.", "Spins are opposed in all of the Mn–Mn pairs at 3.71 Å. The spins form alternating (110) layers, 3.5 Å apart.", "This is the lowest state found from seven collinear starts. The list's distances and energies, per Mn, are from rougher runs with fewer k-points, on the structure relaxed from parallel spins. With the full k-points, and relaxed only where that promised a gain, this state lies 10.3 meV per Mn below parallel spins. Relaxing this order promised next to no gain, so its structure is the one to which the parallel start relaxed. The list leaves out further states, from −2.5 up.", "Without a U, the gap in r²SCAN of a compound with moments on an open d shell can be several times too narrow."]}}